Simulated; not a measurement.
{"formula": "Y5Pd4Pt", "space_group": "P4/mmm", "property": "relaxed structure and formation energy", "method": {"name": "r²SCAN", "program": "dft", "known_error": "On alloys and other crystals with few anions or none in our tests, it missed measured formation enthalpies by 0.05 eV per atom and volumes by 1.5% on average. Its competing phases and elements may have used any of our builds. Put on one zero, their energies agreed within 0.13 meV per atom in nine of ten, but about one magnetic run in fifty ended in another state."}, "notes": ["A learned potential took the relaxation's first steps, and DFT finished it. No distortion of lower symmetry was looked for, except any that an order of spins or orbitals brings, so the crystal may be unstable against one.", "The values with spin–orbit coupling rest on a further run, with no atom moved. All the others leave it out.", "The hull is built from a list of measured and predicted phases of these elements, in the same method. Most of those were relaxed by a learned potential and then loosely by DFT, which in a few left the potential's cell as it was.", "In our tests the cohesive energies of 22 transition metals missed by 0.4 eV per atom on average, and a compound carries its elements' errors in proportion.", "The states at the Fermi level are averaged over about 0.1 eV.", "A label such as Y1 counts that element's sites, in the structure's order.", "The formation energy is relative to hcp Y (ferromagnetic in r²SCAN, unlike the real metal; the moments lower that metal by about 40 meV per Y atom), fcc Pd (ferromagnetic in r²SCAN, unlike the real metal; the moments lower that metal by about 10 meV per Pd atom) and fcc Pt.", "Our list of phases has no other structure of this formula, so none was compared."], "structure": {"cell": {"a": 3.491, "c": 17.508}, "sites": [["Y", "1a", 0, 0, 0], ["Y", "2g", 0, 0, 0.2005], ["Y", "2g", 0, 0, 0.4018], ["Pd", "2h", 0.5, 0.5, 0.1001], ["Pd", "2h", 0.5, 0.5, 0.3001], ["Pt", "1d", 0.5, 0.5, 0.5]], "relaxed_in": "r²SCAN", "before_relaxation": {"source": "a calculated one from the Alexandria database", "space_group": "P4/mmm", "cell": {"a": 3.487, "c": 17.872}, "sites": [["Y", "1a", 0, 0, 0], ["Y", "2g", 0, 0, 0.2008], ["Y", "2g", 0, 0, 0.4023], ["Pd", "2h", 0.5, 0.5, 0.1002], ["Pd", "2h", 0.5, 0.5, 0.3], ["Pt", "1d", 0.5, 0.5, 0.5]]}}, "values": {"formation_energy_eV_per_atom": -0.97, "energy_above_hull_meV_per_atom": 44, "cohesive_energy_eV_per_atom": 5.24, "band_gap_eV": 0.0, "states_at_fermi_level_per_eV_per_atom": 0.54, "unenhanced_sommerfeld_coefficient_mJ_per_K2_per_mol_of_atoms": 1.28, "density_g_per_cm3": 8.29, "volume_Å3_per_atom": 21.34, "magnetic_order": "none", "formation_energy_with_spin_orbit_eV_per_atom": -0.96, "band_gap_with_spin_orbit_eV": 0.0, "states_at_fermi_level_with_spin_orbit_per_eV_per_atom": 0.53, "dimensions_of_bonding": 3, "is_polar": false, "nearest_neighbours_Å": {"Y–Pt": 3.01, "Y–Pd": 3.02}, "neighbours": {"Y1": "8 Pd at 3.03 Å and 6 Y (4 at 3.49 and 2 at 3.51 Å)", "Y2": "8 Pd (4 at 3.02 and 4 at 3.03 Å) and 6 Y (4 at 3.49, 1 at 3.51 and 1 at 3.52 Å)", "Y3": "4 Pt at 3.01 Å, 4 Pd at 3.04 Å and 6 Y (1 at 3.44, 4 at 3.49 and 1 at 3.52 Å)", "Pd1": "8 Y at 3.03 Å and 6 Pd (4 at 3.49, 1 at 3.50 and 1 at 3.51 Å)", "Pd2": "8 Y (4 at 3.02 and 4 at 3.04 Å), 5 Pd (4 at 3.49 and 1 at 3.50 Å) and 1 Pt at 3.50 Å", "Pt": "8 Y at 3.01 Å, 4 Pt at 3.49 Å and 2 Pd at 3.50 Å"}, "lowest_mixture_of_other_formulas": [{"formula": "Y4Pd3Pt", "space_group": "Pm", "share_of_atoms": 0.8, "formation_energy_eV_per_atom": -1.037, "structure_is_from": "OQMD"}, {"formula": "YPd", "space_group": "Cmcm", "share_of_atoms": 0.2, "formation_energy_eV_per_atom": -0.921, "structure_is_from": "the Materials Project"}], "energy_above_that_mixture_meV_per_atom": 44}, "notes_on_the_results": {"notes": ["No lower state came from starting with parallel or opposed spins."]}, "run_times": {"relaxation_and_ground_state": ["The learned potential PET-MAD, first guess at the structure, which DFT may not use (10 atoms): 12 s on 4 vCPUs (Intel Xeon).", "r²SCAN single point, 13 runs: from 12 s (10 atoms, 162 k-points, light settings) to 28 s (20 atoms, 72 k-points, spin-polarised, light settings) on 4 vCPUs, summing to 4.2 min.", "r²SCAN single point (20 atoms, 81 k-points, spin-polarised, light settings): 13 s on 16 vCPUs (AMD EPYC).", "r²SCAN relaxation, 2 runs (10 atoms, 4 steps): 8 s (256 k-points) and 9 s (392 k-points) on 16 vCPUs (AMD EPYC).", "r²SCAN single point with band energies (10 atoms, 256 k-points, bands at 130 k-points): 11 s on 16 vCPUs (AMD EPYC).", "r²SCAN single point with density of states (10 atoms, 98 k-points, 784-point k-mesh for the density of states): 35 s on 4 vCPUs (Intel Xeon).", "r²SCAN+SOC single point with density of states (10 atoms, 98 k-points, 784-point k-mesh for the density of states): 18 s on 16 vCPUs (AMD EPYC).", "Together these used 36 vCPU-minutes."]}}